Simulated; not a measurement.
{"formula": "RbBaCuCl4", "space_group": "P2_1/m", "property": "relaxed structure and formation energy", "method": {"name": "r²SCAN+rVV10", "program": "dft"}, "notes": ["A learned potential took the relaxation's first steps, and DFT finished it. No distortion of lower symmetry was looked for, except any that an order of spins or orbitals brings, so the crystal may be unstable against one.", "The hull is built from a list of measured and predicted phases of these elements, in the same method. Most of those were relaxed by a learned potential and then loosely by DFT, which in a few left the potential's cell as it was.", "In our tests the cohesive energies of 22 transition metals missed by 0.4 eV per atom on average, and a compound carries its elements' errors in proportion.", "A label such as Cl1 counts that element's sites, in the structure's order.", "The formation energy is relative to bcc Rb, bcc Ba, fcc Cu and Cl₂ molecules.", "Our list of phases has no other structure of this formula, so none was compared.", "r²SCAN binds monovalent Cu in halides too weakly against divalent Cu and the metal, by 0.3 to 0.5 eV for each Cu atom in our tests against measurement. So it makes the real CuCl, CuBr and CuI unstable, and halides with less Cu too stable.", "r²SCAN+rVV10 puts Cu's and Ag's filled d levels too high, so such a compound's gap is typically 1 to 2 eV too narrow, and can close."], "structure": {"cell": {"a": 6.705, "b": 6.836, "c": 9.022, "beta": 109.51}, "sites": [["Rb", "2e", 0.2368, 0.25, 0.4337], ["Ba", "2e", 0.2663, 0.25, 0.946], ["Cu", "2e", 0.72, 0.25, 0.8034], ["Cl", "2e", 0.8926, 0.25, 0.0725], ["Cl", "2e", 0.9003, 0.25, 0.6333], ["Cl", "4f", 0.4797, 0.5071, 0.7587]], "relaxed_in": "r²SCAN+rVV10", "before_relaxation": {"source": "a calculated one from the Alexandria database", "space_group": "P2_1/m", "cell": {"a": 6.983, "b": 6.987, "c": 9.16, "beta": 108.32}, "sites": [["Rb", "2e", 0.2368, 0.25, 0.4355], ["Ba", "2e", 0.2635, 0.25, 0.9447], ["Cu", "2e", 0.7241, 0.25, 0.8088], ["Cl", "2e", 0.9035, 0.25, 0.0739], ["Cl", "2e", 0.9089, 0.25, 0.6419], ["Cl", "4f", 0.4921, 0.5034, 0.7677]]}}, "values": {"formation_energy_eV_per_atom": -2.116, "energy_above_hull_meV_per_atom": 29, "cohesive_energy_eV_per_atom": 3.89, "band_gap_eV": 3.09, "gap_is_direct": false, "least_direct_gap_eV": 3.13, "density_g_per_cm3": 3.65, "volume_Å3_per_atom": 27.84, "magnetic_order": "none", "dimensions_of_bonding": 3, "is_polar": false, "nearest_neighbours_Å": {"Cu–Cl": 2.25, "Ba–Cl": 3.06, "Rb–Cl": 3.3}, "neighbours": {"Rb": "8 Cl at 3.30 to 3.54 Å [1 more Cl at 4.21 Å]", "Ba": "8 Cl (6 at 3.06 to 3.12 and 2 at 3.57 Å) and 1 Cu at 3.45 Å [1 more Cl at 3.97 Å]", "Cu": "4 Cl (1 at 2.25, 1 at 2.31 and 2 at 2.33 Å) [CuCl₄ tetrahedron, angles 98 to 121°]", "Cl1": "1 Cu at 2.31 Å, 3 Ba (1 at 3.08 and 2 at 3.57 Å) and 1 Rb at 3.30 Å", "Cl2": "1 Cu at 2.25 Å, 1 Ba at 3.06 Å and 3 Rb (1 at 3.32 and 2 at 3.54 Å)", "Cl3": "1 Cu at 2.33 Å, 2 Ba at 3.10 and 3.12 Å and 2 Rb at 3.34 and 3.40 Å"}, "shortest_distances_of_other_pairs_Å": {"Rb–Cu": 3.8}, "lowest_mixture_of_other_formulas": [{"formula": "Rb2CuCl4", "space_group": "Cmce", "share_of_atoms": 0.5, "formation_energy_eV_per_atom": -1.693, "structure_is_from": "the Materials Project"}, {"formula": "BaCl2", "space_group": "Pnma", "share_of_atoms": 0.429, "formation_energy_eV_per_atom": -3.03, "structure_is_from": "the Materials Project"}, {"formula": "Cu", "share_of_atoms": 0.071}], "energy_above_that_mixture_meV_per_atom": 29}, "notes_on_the_results": {"notes": ["Through its 8 Cl, Ba shares edges with 4 Ba and 4 Cu, and corners with 2 Ba. Through its 4 Cl, Cu shares edges with 4 Ba. That count leaves out Rb.", "No moments survive from a start with parallel spins.", "The band gap is indirect, from the zone-boundary point k = (0.5, 0, 0) to Γ. The least direct gap lies at Γ. Here k is in the reciprocal axes of the conventional cell."], "on_the_method": {"known_error": "On compounds with a large volume per atom in our tests, it missed measured formation enthalpies by 0.06 eV per atom and volumes by 1.7% on average. Its competing phases and elements may have used any of our builds. Put on one zero, their energies agreed within 0.13 meV per atom in nine of ten, but about one magnetic run in fifty ended in another state."}}, "run_times": {"relaxation_and_ground_state": ["The learned potential PET-MAD, first guess at the structure, which DFT may not use (14 atoms): 13 s on 4 vCPUs (AMD EPYC).", "r²SCAN+rVV10 single point (14 atoms, 24 k-points, spin-polarised): 31 s on 4 vCPUs (Intel Xeon).", "r²SCAN+rVV10 single point (14 atoms, 96 k-points): 4 s on 16 vCPUs (AMD EPYC).", "r²SCAN+rVV10 relaxation (14 atoms, 24 k-points, 6 steps): 11 s on 16 vCPUs (Intel Xeon).", "r²SCAN+rVV10 single point with band energies, 2 runs (14 atoms, 24 k-points): 4 s (bands at 27 k-points) and 17 s (bands at 85 k-points) on 16 vCPUs.", "Together these used 13 vCPU-minutes."]}}